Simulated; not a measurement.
{"formula": "CsBiSnBr6", "space_group": "P312", "property": "relaxed structure and formation energy", "method": {"name": "r²SCAN+rVV10", "program": "dft"}, "notes": ["A learned potential took the relaxation's first steps, and DFT finished it. No distortion of lower symmetry was looked for, except any that an order of spins or orbitals brings, so the crystal may be unstable against one.", "The values with spin–orbit coupling rest on a further run, with no atom moved. All the others leave it out. In our tests on four compounds of Pb, formation energies lay 0.12 eV per atom below measured enthalpies on average without the coupling, and 0.03 below with it.", "The hull is built from a list of measured and predicted phases of these elements, in the same method. Most of those were relaxed by a learned potential and then loosely by DFT, which in a few left the potential's cell as it was.", "Without spin–orbit coupling, which lowers free atoms of Tl, Pb, Bi and Po, the cohesive energy is too high.", "The formation energy is relative to bcc Cs, rhombohedral Bi, grey Sn and solid Br₂.", "Our list of phases has no other structure of this formula, so none was compared.", "Without spin–orbit coupling, the gap in r²SCAN+rVV10 of a compound of Pb, Bi or Po can be far wider than the real one, as it is in PbTe and Bi₂Te₃.", "With spin–orbit coupling a gap in r²SCAN+rVV10 is usually too narrow, so it needn't be nearer the real one than the gap without."], "values": {"formation_energy_eV_per_atom": -1.08, "energy_above_hull_meV_per_atom": 58, "cohesive_energy_eV_per_atom": 2.82, "band_gap_eV": 2.74, "gap_is_direct": false, "least_direct_gap_eV": 2.86, "density_g_per_cm3": 4.18, "volume_Å3_per_atom": 41.52, "magnetic_order": "none", "formation_energy_with_spin_orbit_eV_per_atom": -1.033, "band_gap_with_spin_orbit_eV": 1.9, "least_direct_gap_with_spin_orbit_eV": 1.9, "dimensions_of_bonding": 3, "is_polar": false, "nearest_neighbours_Å": {"Bi–Br": 2.87, "Sn–Br": 2.98, "Cs–Br": 3.55}, "neighbours": {"Cs": "6 Br at 3.55 Å [CsBr₆ octahedron]", "Bi": "6 Br at 2.87 Å [BiBr₆ octahedron, angles 85 to 102°]", "Sn": "6 Br at 2.98 Å [SnBr₆ octahedron, angles 81 to 101°]", "Br": "1 Bi at 2.87 Å, 1 Sn at 2.98 Å (Bi–Br–Sn 97°) and 1 Cs at 3.55 Å"}, "lowest_mixture_of_other_formulas": [{"formula": "Cs3Bi2Br9", "space_group": "P6_3/mmc", "share_of_atoms": 0.518, "formation_energy_eV_per_atom": -1.427, "structure_is_by_analogy": true}, {"formula": "SnBr2", "space_group": "Pnma", "share_of_atoms": 0.333, "formation_energy_eV_per_atom": -0.832, "structure_is_from": "the Materials Project"}, {"formula": "BiBr3", "space_group": "R-3", "share_of_atoms": 0.148, "formation_energy_eV_per_atom": -0.814, "structure_is_by_analogy": true}], "energy_above_that_mixture_meV_per_atom": 58}, "structure": {"cell": {"a": 7.597, "c": 7.475}, "sites": [["Cs", "1a", 0, 0, 0], ["Bi", "1d", "1/3", "2/3", 0.5], ["Sn", "1f", "2/3", "1/3", 0.5], ["Br", "6l", 0.0106, 0.3907, 0.2685]], "relaxed_in": "r²SCAN+rVV10", "before_relaxation": {"source": "a calculated one from the Alexandria database", "space_group": "P312", "cell": {"a": 7.675, "c": 8.071}, "sites": [["Cs", "1a", 0, 0, 0], ["Bi", "1d", "1/3", "2/3", 0.5], ["Sn", "1f", "2/3", "1/3", 0.5], ["Br", "6l", 0.0117, 0.3816, 0.2876]]}}, "notes_on_the_results": {"notes": ["Through its 6 Br, Bi shares edges with 3 Sn. Through its 6 Br, Sn shares edges with 3 Bi. That count leaves out Cs.", "The Cs₃Bi₂Br₉ in the mixture lies 4 meV per atom below a measured form, which is in space group P-3m1 (COD 2106376).", "No moments survive from a start with parallel spins.", "The band gap is indirect, from a point near k = (0.66, −0.31, 0.31) to A. The least direct gap lies at a point near k = (0.67, −0.33, 0.24). Here k is in the reciprocal axes of the conventional cell."], "on_the_method": {"known_error": "On compounds with a large volume per atom in our tests, it missed measured formation enthalpies by 0.06 eV per atom and volumes by 1.7% on average. Its competing phases and elements may have used any of our builds. Put on one zero, their energies agreed within 0.13 meV per atom in nine of ten, but about one magnetic run in fifty ended in another state."}}, "run_times": {"relaxation_and_ground_state": ["The learned potential PET-MAD, first guess at the structure, which DFT may not use (9 atoms): 13 s on 4 vCPUs (Intel Xeon).", "r²SCAN+rVV10 single point, 2 runs (9 atoms, 3×3×3 k-mesh): 12 s and 39 s (spin-polarised) on 4 vCPUs (Intel Xeon).", "r²SCAN+rVV10 relaxation, 2 runs (9 atoms, 3×3×3 k-mesh): 17 s (2 steps) and 48 s (9 steps) on 4 vCPUs (Intel Xeon).", "r²SCAN+rVV10 relaxation (9 atoms, 5×5×5 k-mesh, 2 steps): 6 s on 16 vCPUs (Intel Xeon).", "r²SCAN+rVV10 single point with band energies, 3 runs (9 atoms, 3×3×3 k-mesh): from 13 s (bands at 12 k-points) to 29 s (bands at 40 k-points) on 4 vCPUs (Intel Xeon), summing to 65 s.", "r²SCAN+rVV10+SOC single point with band energies, 2 runs (9 atoms, 3×3×3 k-mesh): 17 s (bands at 11 k-points) and 20 s (with a search for the band edges over many further k-points) on 16 vCPUs (Intel Xeon).", "Together these used 24 vCPU-minutes."]}}